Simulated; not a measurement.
{"material": "amorphous SiO₂/largely crystalline HfO₂ with an oxide layer of 50% Ce and 50% W", "family": "dipole layers between amorphous silica and largely crystalline hafnia", "design": {"dopant": "Ce", "codopant": "W", "share": 50}, "added_cations_1e14_per_cm2": {"Ce": 3.63, "W": 3.63}, "method": "Learned potentials made this structure. NEP89 quenched the two films, and PET-MAD relaxed them, and then, with every mass set to 25 u, melted the middle of the stack at 5000 K, held it at 3200 K for 4.5 ps, cooled it to 1400 K in 9 ps and then to 100 K, and relaxed it. r²SCAN at 500 eV (PAW, Γ point, dipole correction) then relaxed it for up to 12 steps, towards 0.12 eV/Å. Atoms tagged 0 stayed where the potentials put them, and those tagged 2 moved as one body. The undoped stacks' and crystalline oxides' values were calculated beforehand in the DFT code, with the same PAW files. A threshold shift is the vacuum step of a blank, which is the same stack with a layer of HfO₂, less this stack's.", "check_against_measurements": "This method missed its check: for six elements, differences between mean shifts were 0.32 V off, where 0.25 was allowed and predicting no change gives 0.44. That supports a large change's direction, and not its size. The other quantities are unchecked. No measured shift was compared for Ce. No measured shift was compared for W.", "limits": "There is no silicon channel, gate metal or fixed charge, and the layer was put at the interface by hand. The potentials have no explicit long-range electrostatics. PET-MAD's energies favour large dipoles more than r²SCAN's do, so it probably exaggerates differences between layers. The slab's free faces can set its gap. The melt's height is fixed by an assumed volume for each oxide, which the added thickness mostly repeats.", "note": "This is one small glass. Its step scatters from glass to glass by 0.6 to 1.2 V, depending on the layer, so only the mean of many is a prediction. A state's shares are as the DFT code divides it among the atoms, and another division would give other shares.", "zero_of_the_shifts": "The blank only adds HfO₂ to HfO₂, which should shift nothing, yet its vacuum step lies 0.26 ± 0.05 V from that of the stack with no layer, for an unknown cause. So the zero of these shifts is unsure by about that much, and those from the blank were mostly more negative than the measured ones.", "threshold_shift_of_all_cells_V": {"mean": -0.465, "standard_error": 0.059, "cells": 124, "mean_from_the_stack_with_no_layer": -0.196}, "r2SCAN": {"vacuum_step_hafnia_less_silica_eV": -1.813, "slab_gap_eV": 1.763, "highest_filled_state_shares": {"O": 0.91, "Si": 0.0, "Hf": 0.02, "W": 0.0, "Ce": 0.06}, "lowest_empty_state_shares": {"O": 0.04, "Si": 0.0, "Hf": 0.0, "W": 0.0, "Ce": 0.96}, "threshold_shift_V": 1.039, "largest_force_left_eV_per_angstrom": 0.434, "dopants": {"Ce": {"effective_coordination_number": 5.35, "oxygen_bond_angstrom": 2.255, "share_of_its_oxygens_on_Si": 0.05, "share_of_its_oxygens_on_Hf": 0.77}, "W": {"effective_coordination_number": 4.32, "oxygen_bond_angstrom": 1.822, "share_of_its_oxygens_on_Si": 0.0, "share_of_its_oxygens_on_Hf": 0.63}}, "Si_O_Si_bridges": 48, "oxygens_on_one_Si": 1, "O_O_bonds": 0}, "structure_from_the_learned_potentials": {"cell_angstrom": [10.5, 10.5, 30.0], "elements": "O O O O O O Si O O O O Si O Si O O O O O O Si Si O O O Si O O Si Si O O Si O O O Si Si O O O Si O Si O Si O O O O O Si Si Si O O Si Si O Si O Si O Si O O O Si O O O Si O O O Hf O O O Hf Hf Hf O O O Hf Hf O O O O O O O O O O O Hf O O Hf O Hf O Hf O O Hf Hf O O Hf O O Hf Hf Hf O O O O O Hf Hf Hf O O O O O O Hf O O O Hf Hf O O Hf Hf O O O O O W O W Ce O O O W O O W O O Ce O O O O Ce O O O Ce O O", "tags": "1000110101101101010001000110101111010011010010111001100011011011001000101211222212112122121222211111122121122121211221122221211112122112111222121111111111111111111111111111", "positions_angstrom": [[0.065, 5.448, 12.424], [0.661, 9.747, 8.079], [6.392, 0.08, 5.814], [7.056, 6.276, 7.704], [9.237, 1.07, 11.681], [6.574, 4.409, 9.535], [3.548, 4.322, 8.325], [1.155, 0.207, 12.553], [1.014, 5.761, 5.456], [1.788, 9.162, 10.508], [7.137, 5.678, 11.78], [2.032, 4.522, 5.755], [4.02, 6.805, 11.576], [6.537, 9.372, 9.849], [0.21, 8.219, 5.961], [8.62, 2.088, 9.359], [8.786, 9.761, 6.803], [3.617, 5.368, 9.529], [6.623, 9.384, 8.228], [3.448, 2.837, 8.973], [7.683, 5.137, 8.634], [4.649, 8.276, 11.81], [4.848, 4.446, 7.356], [6.923, 8.059, 5.878], [3.56, 4.6, 5.103], [10.337, 6.021, 9.418], [4.984, 4.278, 11.581], [0.083, 6.417, 7.867], [1.564, 10.248, 9.334], [8.781, 2.547, 7.828], [7.417, 8.108, 10.391], [2.48, 4.677, 11.837], [1.868, 9.258, 12.126], [3.438, 9.108, 12.543], [0.452, 0.403, 5.7], [0.641, 2.841, 11.946], [10.4, 6.648, 6.257], [6.131, 1.59, 6.381], [0.62, 4.68, 9.95], [8.834, 7.526, 12.464], [1.228, 3.154, 5.306], [0.93, 4.38, 11.541], [7.602, 1.926, 6.94], [0.953, 1.858, 6.267], [0.141, 7.18, 10.508], [5.069, 4.354, 5.75], [8.761, 5.765, 9.639], [5.038, 9.072, 10.434], [6.028, 1.892, 15.771], [2.431, 1.623, 6.876], [10.278, 2.245, 7.321], [0.341, 1.295, 11.579], [7.99, 1.582, 10.766], [3.51, 1.493, 8.068], [5.62, 2.829, 5.429], [5.017, 1.381, 7.535], [7.364, 7.304, 11.824], [6.541, 4.295, 11.16], [8.871, 6.285, 5.771], [3.789, 5.28, 11.141], [0.831, 1.009, 10.055], [7.275, 6.494, 6.112], [9.043, 6.825, 19.115], [10.337, 7.038, 12.121], [2.263, 4.556, 7.367], [8.531, 4.134, 7.696], [7.014, 0.32, 10.457], [10.399, 9.663, 6.633], [6.222, 5.468, 5.357], [3.064, 0.186, 8.878], [0.976, 8.038, 12.813], [7.186, 9.444, 6.693], [9.526, 1.323, 15.572], [4.048, 10.216, 24.885], [0.699, 0.709, 17.559], [9.258, 8.11, 20.747], [9.284, 2.569, 22.883], [7.544, 7.776, 24.839], [7.55, 10.218, 24.888], [5.795, 3.817, 24.467], [5.806, 7.996, 20.712], [7.547, 1.158, 23.362], [2.334, 9.711, 19.312], [7.595, 1.429, 21.204], [4.046, 2.523, 24.834], [0.535, 0.186, 19.511], [4.05, 6.403, 23.361], [9.297, 0.039, 23.074], [5.763, 9.455, 18.9], [4.045, 4.966, 24.893], [1.784, 2.773, 15.492], [2.29, 2.563, 22.882], [0.55, 4.963, 24.897], [9.292, 7.817, 22.882], [5.799, 0.04, 23.07], [10.214, 9.298, 15.554], [7.648, 10.099, 14.508], [2.321, 1.844, 19.383], [0.421, 5.863, 19.191], [7.513, 6.646, 21.235], [9.485, 4.329, 19.415], [5.8, 9.068, 24.46], [5.793, 2.566, 22.879], [4.113, 0.238, 19.454], [7.545, 4.968, 24.897], [9.356, 2.893, 20.833], [3.574, 0.954, 14.628], [0.54, 2.521, 24.838], [9.294, 3.818, 24.472], [7.551, 0.203, 19.459], [5.799, 5.287, 23.078], [3.696, 3.913, 20.758], [7.547, 6.406, 23.367], [6.153, 6.864, 18.993], [7.83, 0.652, 17.392], [2.301, 9.065, 24.46], [0.551, 6.4, 23.365], [5.81, 2.859, 20.773], [0.563, 9.146, 20.992], [2.306, 7.812, 22.875], [7.54, 2.525, 24.84], [4.054, 7.774, 24.833], [9.298, 5.291, 23.085], [2.404, 8.198, 20.786], [4.047, 1.154, 23.36], [7.563, 5.326, 19.531], [0.321, 6.611, 21.136], [9.328, 9.618, 19.282], [0.576, 1.43, 21.242], [0.556, 7.771, 24.832], [7.58, 3.915, 21.033], [2.299, 5.285, 23.075], [9.298, 9.07, 24.465], [9.278, 1.665, 19.274], [0.405, 6.93, 17.335], [0.548, 10.212, 24.891], [5.856, 8.001, 17.149], [1.031, 7.544, 15.58], [2.222, 6.832, 19.382], [2.295, 0.037, 23.071], [0.546, 1.153, 23.364], [2.296, 3.817, 24.468], [4.093, 7.096, 17.357], [5.8, 7.816, 22.875], [6.073, 7.995, 12.585], [4.153, 6.738, 21.161], [5.823, 1.484, 19.357], [1.918, 4.297, 16.368], [3.66, 4.259, 16.809], [8.593, 10.142, 15.918], [3.994, 5.57, 18.721], [4.188, 9.275, 20.926], [7.953, 8.626, 16.889], [7.266, 2.868, 11.493], [2.312, 2.79, 20.889], [0.906, 3.907, 20.89], [2.263, 9.112, 15.547], [4.79, 0.691, 15.874], [5.397, 9.48, 15.848], [1.724, 4.547, 18.267], [8.992, 2.751, 17.199], [7.465, 9.21, 20.901], [5.749, 4.32, 19.387], [1.964, 5.718, 15.258], [6.644, 6.579, 16.054], [8.67, 6.344, 16.428], [3.982, 1.45, 21.246], [10.339, 4.248, 16.545], [3.847, 0.748, 17.425], [1.389, 0.486, 15.641], [9.855, 6.761, 14.826], [7.777, 4.555, 17.547]]}, "structure_after_r2SCAN": {"cell_angstrom": [10.5, 10.5, 30.0], "elements": "O O O O O O Si O O O O Si O Si O O O O O O Si Si O O O Si O O Si Si O O Si O O O Si Si O O O Si O Si O Si O O O O O Si Si Si O O Si Si O Si O Si O Si O O O Si O O O Si O O O Hf O O O Hf Hf Hf O O O Hf Hf O O O O O O O O O O O Hf O O Hf O Hf O Hf O O Hf Hf O O Hf O O Hf Hf Hf O O O O O Hf Hf Hf O O O O O O Hf O O O Hf Hf O O Hf Hf O O O O O W O W Ce O O O W O O W O O Ce O O O O Ce O O O Ce O O", "tags": "1000110101101101010001000110101111010011010010111001100011011011001000101211222212112122121222211111122121122121211221122221211112122112111222121111111111111111111111111111", "positions_angstrom": [[-0.002, 5.308, 12.419], [0.661, 9.747, 8.079], [6.392, 0.08, 5.814], [7.056, 6.276, 7.704], [9.252, 1.07, 11.649], [6.572, 4.399, 9.527], [3.548, 4.322, 8.325], [1.199, 0.22, 12.461], [1.014, 5.761, 5.456], [1.784, 9.129, 10.428], [7.126, 5.65, 11.778], [2.032, 4.522, 5.755], [3.988, 6.815, 11.562], [6.544, 9.352, 9.833], [0.21, 8.219, 5.961], [8.614, 2.076, 9.354], [8.786, 9.761, 6.803], [3.621, 5.38, 9.516], [6.623, 9.384, 8.228], [3.448, 2.837, 8.973], [7.683, 5.137, 8.634], [4.656, 8.268, 11.746], [4.848, 4.446, 7.356], [6.923, 8.059, 5.878], [3.56, 4.6, 5.103], [10.333, 6.065, 9.469], [4.964, 4.276, 11.562], [0.083, 6.417, 7.867], [1.57, 10.249, 9.296], [8.781, 2.547, 7.828], [7.4, 8.064, 10.336], [2.458, 4.695, 11.813], [1.928, 9.273, 12.017], [3.486, 9.167, 12.458], [0.452, 0.403, 5.7], [0.687, 2.812, 11.9], [10.4, 6.648, 6.257], [6.131, 1.59, 6.381], [0.61, 4.673, 9.907], [8.771, 7.543, 12.452], [1.228, 3.154, 5.306], [0.919, 4.364, 11.487], [7.602, 1.926, 6.94], [0.953, 1.858, 6.267], [0.119, 7.108, 10.682], [5.069, 4.354, 5.75], [8.752, 5.778, 9.637], [5.034, 9.05, 10.368], [6.19, 2.154, 15.058], [2.431, 1.623, 6.876], [10.278, 2.245, 7.321], [0.342, 1.3, 11.496], [7.98, 1.564, 10.753], [3.51, 1.493, 8.068], [5.62, 2.829, 5.429], [5.017, 1.381, 7.535], [7.35, 7.276, 11.771], [6.523, 4.272, 11.148], [8.871, 6.285, 5.771], [3.774, 5.286, 11.128], [0.826, 1.01, 9.989], [7.275, 6.494, 6.112], [9.282, 7.129, 18.544], [10.309, 6.96, 12.387], [2.263, 4.556, 7.367], [8.531, 4.134, 7.696], [7.028, 0.284, 10.462], [10.399, 9.663, 6.633], [6.222, 5.468, 5.357], [3.064, 0.186, 8.878], [1.117, 8.069, 12.771], [7.186, 9.444, 6.693], [9.757, 1.566, 14.962], [4.288, 10.502, 24.317], [0.808, 1.188, 17.033], [9.494, 8.404, 20.177], [9.525, 2.856, 22.316], [7.785, 8.062, 24.272], [7.791, 10.505, 24.32], [6.036, 4.103, 23.9], [6.046, 8.301, 20.15], [7.787, 1.445, 22.795], [2.55, 10.038, 18.723], [7.803, 1.721, 20.646], [4.286, 2.809, 24.267], [0.756, 0.506, 18.944], [4.291, 6.689, 22.794], [9.538, 0.325, 22.506], [5.987, 9.764, 18.307], [4.285, 5.252, 24.325], [2.158, 3.055, 15.003], [2.531, 2.849, 22.315], [0.791, 5.249, 24.33], [9.533, 8.103, 22.314], [6.04, 0.326, 22.503], [10.41, 9.488, 15.135], [7.9, 10.292, 13.972], [2.582, 2.188, 18.799], [0.683, 6.155, 18.633], [7.76, 6.943, 20.67], [9.755, 4.633, 18.879], [6.04, 9.354, 23.892], [6.034, 2.853, 22.312], [4.339, 0.556, 18.851], [7.786, 5.254, 24.329], [9.617, 3.207, 20.288], [3.714, 1.161, 14.008], [0.781, 2.807, 24.27], [9.535, 4.104, 23.904], [7.779, 0.504, 18.891], [6.039, 5.574, 22.51], [3.963, 4.23, 20.232], [7.788, 6.692, 22.8], [6.396, 7.163, 18.436], [8.069, 0.984, 16.825], [2.542, 9.351, 23.893], [0.792, 6.686, 22.797], [6.08, 3.147, 20.213], [0.796, 9.45, 20.431], [2.547, 8.098, 22.308], [7.78, 2.811, 24.273], [4.295, 8.06, 24.265], [9.539, 5.577, 22.518], [2.636, 8.533, 20.226], [4.288, 1.44, 22.792], [7.82, 5.615, 18.979], [0.541, 6.904, 20.575], [9.568, 9.92, 18.713], [0.831, 1.723, 20.665], [0.796, 8.057, 24.264], [7.842, 4.212, 20.488], [2.539, 5.571, 22.507], [9.539, 9.356, 23.898], [9.467, 1.975, 18.749], [0.648, 7.179, 16.806], [0.789, 10.498, 24.323], [6.039, 8.33, 16.6], [1.359, 7.81, 15.089], [2.461, 7.153, 18.859], [2.536, 0.323, 22.504], [0.787, 1.439, 22.797], [2.537, 4.103, 23.9], [4.293, 7.435, 16.852], [6.04, 8.102, 22.308], [6.064, 7.986, 12.528], [4.412, 7.036, 20.59], [6.054, 1.783, 18.789], [2.269, 4.573, 15.894], [4.004, 4.526, 16.37], [8.821, 10.412, 15.39], [4.259, 5.883, 18.228], [4.427, 9.588, 20.328], [8.137, 8.932, 16.407], [7.239, 2.838, 11.482], [2.581, 3.108, 20.324], [1.156, 4.198, 20.382], [2.477, 9.444, 15.193], [4.961, 0.964, 15.243], [5.597, 9.762, 15.254], [2.058, 4.848, 17.803], [9.378, 3.012, 16.67], [7.698, 9.512, 20.324], [6.027, 4.6, 18.835], [2.332, 6.01, 14.81], [6.873, 6.884, 15.542], [8.868, 6.718, 15.93], [4.2, 1.743, 20.673], [10.74, 4.486, 16.092], [4.064, 1.082, 16.823], [1.585, 0.805, 15.088], [10.22, 6.859, 14.261], [8.134, 4.868, 16.981]]}, "run_times": ["melt and quench of 2 cells with the learned potential PET-MAD, 64 runs (172 atoms): 3,196 to 5,453 s each on 4 vCPUs (AMD EPYC).", "r²SCAN relaxation, 128 runs (172 atoms): 432 to 8,788 s each on 16 vCPUs (AMD EPYC, Intel Xeon).", "HSE06 single point, 4 runs (172 atoms): 599 to 1,943 s each on 16 vCPUs (AMD EPYC, Intel Xeon)."]}